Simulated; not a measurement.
{"formula": "Cs3I2Cl", "space_group": "P-3m1", "property": "refractive index and optical absorption", "method": {"name": "r²SCAN with spin–orbit coupling, by independent particles, with the shift that would give HSE06's gap without the coupling, and without excitons, local fields or phonons", "program": "dft", "known_error": "In our tests it missed 15 measured gaps of compounds of Tl, Pb or Bi by 0.4 eV on average, mostly too low, and eight refractive indices were 4% too high."}, "notes": ["Each transition is smeared by 0.1 eV, which limits how well an onset is placed.", "The onsets rest on HSE06's gap, which is too narrow in such halides, and leave out excitons, which lower a real edge and so take back part of that error. In our tests on five, that gap lay from 1.5 eV under the measured edge of absorption to 0.3 above it.", "The remaining notes are on the crystal's structure and ground state.", "The gap of a halide in r²SCAN+rVV10 is typically 25 to 35% too narrow, by our tests.", "With spin–orbit coupling a gap in r²SCAN+rVV10 is usually too narrow, so it needn't be nearer the real one than the gap without."], "values": {"refractive_index_at_long_wavelengths": 1.68, "electronic_permittivity": 2.81, "refractive_index_at_589_nm": 1.71, "birefringence_at_long_wavelengths": 0.008, "birefringence_at_589_nm": 0.009, "abbe_number": 29, "onset_of_direct_absorption_at_1_per_μm_eV": 4.82, "onset_above_band_gap_eV": 0.1, "onset_of_direct_absorption_at_10_per_μm_eV": 5.36, "direct_absorption_at_589_nm_per_μm": 0, "efficiency_of_an_ideal_solar_cell_0.5_μm_thick_by_direct_absorption_percent": 0.0}, "structure": {"cell": {"a": 5.241, "c": 12.817}, "sites": [["Cs", "1a", 0, 0, 0], ["Cs", "2d", "1/3", "2/3", 0.3613], ["I", "2d", "1/3", "2/3", 0.819], ["Cl", "1b", 0, 0, 0.5]], "relaxed_in": "r²SCAN+rVV10", "starting_structure": "a calculated one from the Open Quantum Materials Database"}, "ground_state": {"method": "r²SCAN+rVV10", "program": "dft", "energy_above_hull_meV_per_atom": 49, "magnetic_order": "none"}, "notes_on_the_results": {"notes": ["Every transition is moved up by 0.44 eV, which without the coupling would make the least direct gap 5.02 eV, as in HSE06. The coupling narrows r²SCAN's least direct gap by 0.30 eV, to 4.29 eV, which the shift makes 4.72 eV. It narrows r²SCAN's band gap by 0.30 eV, and the same change turns the 5.02 eV in HSE06 into 4.72 eV.", "Some polarisation reaches 1 per μm at 4.79 eV, and at 4.87 eV all of them do, a spread of 0.08 eV. By axis, it is first reached at 4.79 eV across c and 4.87 eV along c.", "Up to 12 eV, the mean ε₂, smoothed by 0.1 eV, has peaks of 3.0 at 7.0 eV and 3.8 at 8.4 eV.", "Without the coupling, by the same functional and shift, absorption would reach 1 per μm at 5.07 eV, which is 0.05 eV above its band gap of 5.02 eV; the spread between polarisations would be 0.16 eV; the index at 589 nm would be 1.71; the Abbe number would be 30.1; a film's efficiency would be 0.0%."]}, "run_times": {"this_property": ["r²SCAN single point, 2 runs (6 atoms): 6 s (36 k-points) and 11 s (144 k-points) on 4 vCPUs (Intel Xeon).", "r²SCAN single point with band energies, 2 runs (6 atoms, 36 k-points): 7 s (bands at 3 k-points) and 16 s (bands at 51 k-points) on 4 vCPUs (Intel Xeon).", "HSE06 single point with band energies (6 atoms, 36 k-points, bands at 3 k-points): 10 s on 16 vCPUs (AMD EPYC).", "r²SCAN+SOC single point with band energies (6 atoms, 36 k-points, with a search for the band edges over many further k-points): 13 s on 16 vCPUs (Intel Xeon).", "r²SCAN+SOC single point with independent-particle optics (6 atoms, 81 k-points, 5,184-point k-mesh for the optics, 168 bands): 7.7 min on 16 vCPUs (AMD EPYC).", "r²SCAN single point with independent-particle optics (6 atoms, 81 k-points, 5,184-point k-mesh for the optics, 84 bands): 62 s on 16 vCPUs (Intel Xeon).", "r²SCAN single point with independent-particle optics (6 atoms, 81 k-points, 84 bands, k·p interpolation between the k-points): 28 s on 4 vCPUs (Intel Xeon).", "Together these used 2.5 vCPU-hours."]}}